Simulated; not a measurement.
{"series": "A free film of β (C2/m) Ga2O3 with (-201) faces, at its crystal's own lattice, bare", "what_changes": "the thickness", "about": "These values are gathered from the members' own records, and the series may have further members that aren't given here. A pair of members is compared in the methods that have both. The methods disagree on it if two put it in opposite orders, each by more than any stated margin, and it's otherwise too close to tell if one is within that margin. Signs are counted likewise. A percentage is null where the mean size is within the margin. Agreement between methods doesn't show that they're right.", "quantities": [{"quantity": "the mean surface energy of its two faces, in J/m²", "methods_and_checks": ["Single points, in VASP unless another code is named, on r²SCAN+rVV10 structures that the learned potential PET-MAD searched, at 0 K with static nuclei. One-shot HSE06 is HSE06's energy and levels on r²SCAN+rVV10's orbitals, without self-consistency. r²SCAN+rVV10's bare surface energies, as means over Wulff shapes, against 17 measured on oxides, nearly all by calorimetry on powders: 28% off on average (our mark is 25%), and 7 are too large in size; the changes between them are 79% off (mark 50%), and 37 of 49 go the right way. This missed our marks. The measurements disagree too: monoclinic ZrO2 has 3.45 J/m² by its heat of solution (Radha et al., 2009), and 1.93 by that of adsorbing water (Drazin and Castro, 2015). r²SCAN+rVV10's shifts of the outer atoms, against 18 from diffraction on TiO2, Al2O3, MgO and ZnO: 64% off on average (our mark is 40%), and 12 are too large in size; 16 of 18 have the right sign. This missed our marks. A search with twice the effort, from another seed, found a lower form, by over 0.02 J/m², in 0 of 40 bare films that keep their phase. The largest gain was 0.00 J/m², or 0% of their mean surface energy. The records give the forms so found, but a film with no such start may have missed as much."], "members": [{"member": "2 layers", "note": "It has left its phase, as it was cut."}, {"member": "4 layers", "note": "It narrowly fails our marks itself, but is counted as keeping its phase, since it has a thicker film's faces.", "r²SCAN+rVV10": 1.311, "r²SCAN": 1.1, "PBEsol": 0.929, "LDA": 1.088, "one-shot HSE06": 0.96, "HSE06": 0.957}, {"member": "6 layers", "r²SCAN+rVV10": 1.291, "r²SCAN": 1.08, "PBEsol": 0.914, "LDA": 1.075, "one-shot HSE06": 0.946}, {"member": "8 layers", "r²SCAN+rVV10": 1.296, "r²SCAN": 1.085, "PBEsol": 0.918, "LDA": 1.075, "one-shot HSE06": 0.949}, {"member": "10 layers", "r²SCAN+rVV10": 1.296, "r²SCAN": 1.084, "PBEsol": 0.917, "LDA": 1.074, "one-shot HSE06": 0.948}], "agreement": {"margin": 0.02, "all methods": {"on_each_member's_sign": {"agree": 4, "disagree": 0}, "on_each_pair's_order": {"agree": 0, "disagree": 0, "too_close_to_tell": 6}}, "r²SCAN against r²SCAN+rVV10": {"on_each_member's_sign": {"agree": 4, "disagree": 0}, "on_each_pair's_order": {"agree": 0, "disagree": 0, "too_close_to_tell": 6}, "mean_difference": -0.211, "mean_absolute_difference_as_percent_of_the_mean_size": 16.3, "mean_absolute_difference_in_changes_between_members_as_percent_of_their_mean_size": null}, "PBEsol against r²SCAN+rVV10": {"on_each_member's_sign": {"agree": 4, "disagree": 0}, "on_each_pair's_order": {"agree": 0, "disagree": 0, "too_close_to_tell": 6}, "mean_difference": -0.379, "mean_absolute_difference_as_percent_of_the_mean_size": 29.2, "mean_absolute_difference_in_changes_between_members_as_percent_of_their_mean_size": null}, "LDA against r²SCAN+rVV10": {"on_each_member's_sign": {"agree": 4, "disagree": 0}, "on_each_pair's_order": {"agree": 0, "disagree": 0, "too_close_to_tell": 6}, "mean_difference": -0.22, "mean_absolute_difference_as_percent_of_the_mean_size": 17.0, "mean_absolute_difference_in_changes_between_members_as_percent_of_their_mean_size": null}, "one-shot HSE06 against r²SCAN+rVV10": {"on_each_member's_sign": {"agree": 4, "disagree": 0}, "on_each_pair's_order": {"agree": 0, "disagree": 0, "too_close_to_tell": 6}, "mean_difference": -0.348, "mean_absolute_difference_as_percent_of_the_mean_size": 26.8, "mean_absolute_difference_in_changes_between_members_as_percent_of_their_mean_size": null}}}, {"quantity": "the film's energy over the compound's usual crystal, in meV per cation", "methods_and_checks": ["Single points, in VASP unless another code is named, on r²SCAN+rVV10 structures that the learned potential PET-MAD searched, at 0 K with static nuclei. One-shot HSE06 is HSE06's energy and levels on r²SCAN+rVV10's orbitals, without self-consistency. r²SCAN+rVV10's bare surface energies, as means over Wulff shapes, against 17 measured on oxides, nearly all by calorimetry on powders: 28% off on average (our mark is 25%), and 7 are too large in size; the changes between them are 79% off (mark 50%), and 37 of 49 go the right way. This missed our marks. The measurements disagree too: monoclinic ZrO2 has 3.45 J/m² by its heat of solution (Radha et al., 2009), and 1.93 by that of adsorbing water (Drazin and Castro, 2015). r²SCAN+rVV10's shifts of the outer atoms, against 18 from diffraction on TiO2, Al2O3, MgO and ZnO: 64% off on average (our mark is 40%), and 12 are too large in size; 16 of 18 have the right sign. This missed our marks. A search with twice the effort, from another seed, found a lower form, by over 0.02 J/m², in 0 of 40 bare films that keep their phase. The largest gain was 0.00 J/m², or 0% of their mean surface energy. The records give the forms so found, but a film with no such start may have missed as much."], "members": [{"member": "2 layers", "note": "It has left its phase, as it was cut.", "r²SCAN+rVV10": 741.4, "r²SCAN": 592.4, "PBEsol": 502.5, "LDA": 645.6, "one-shot HSE06": 477.5, "HSE06": 476.7}, {"member": "4 layers", "note": "It narrowly fails our marks itself, but is counted as keeping its phase, since it has a thicker film's faces.", "r²SCAN+rVV10": 458.7, "r²SCAN": 385.0, "PBEsol": 325.0, "LDA": 380.6, "one-shot HSE06": 335.7, "HSE06": 334.9}, {"member": "6 layers", "r²SCAN+rVV10": 301.1, "r²SCAN": 251.9, "PBEsol": 213.3, "LDA": 250.7, "one-shot HSE06": 220.7}, {"member": "8 layers", "r²SCAN+rVV10": 226.8, "r²SCAN": 189.8, "PBEsol": 160.6, "LDA": 188.0, "one-shot HSE06": 166.0}, {"member": "10 layers", "r²SCAN+rVV10": 181.4, "r²SCAN": 151.7, "PBEsol": 128.3, "LDA": 150.3, "one-shot HSE06": 132.7}], "agreement": {"margin": 3.0, "all methods": {"on_each_member's_sign": {"agree": 5, "disagree": 0}, "on_each_pair's_order": {"agree": 10, "disagree": 0}}, "r²SCAN against r²SCAN+rVV10": {"on_each_member's_sign": {"agree": 5, "disagree": 0}, "on_each_pair's_order": {"agree": 10, "disagree": 0}, "mean_difference": -67.7, "mean_absolute_difference_as_percent_of_the_mean_size": 17.7, "mean_absolute_difference_in_changes_between_members_as_percent_of_their_mean_size": 20.4}, "PBEsol against r²SCAN+rVV10": {"on_each_member's_sign": {"agree": 5, "disagree": 0}, "on_each_pair's_order": {"agree": 10, "disagree": 0}, "mean_difference": -116.0, "mean_absolute_difference_as_percent_of_the_mean_size": 30.4, "mean_absolute_difference_in_changes_between_members_as_percent_of_their_mean_size": 32.5}, "LDA against r²SCAN+rVV10": {"on_each_member's_sign": {"agree": 5, "disagree": 0}, "on_each_pair's_order": {"agree": 10, "disagree": 0}, "mean_difference": -58.8, "mean_absolute_difference_as_percent_of_the_mean_size": 15.4, "mean_absolute_difference_in_changes_between_members_as_percent_of_their_mean_size": 12.5}, "one-shot HSE06 against r²SCAN+rVV10": {"on_each_member's_sign": {"agree": 5, "disagree": 0}, "on_each_pair's_order": {"agree": 10, "disagree": 0}, "mean_difference": -115.0, "mean_absolute_difference_as_percent_of_the_mean_size": 30.2, "mean_absolute_difference_in_changes_between_members_as_percent_of_their_mean_size": 36.4}, "HSE06 against r²SCAN+rVV10": {"on_each_member's_sign": {"agree": 2, "disagree": 0}, "on_each_pair's_order": {"agree": 1, "disagree": 0}, "mean_difference": -194.0, "mean_absolute_difference_as_percent_of_the_mean_size": 32.4, "mean_absolute_difference_in_changes_between_members_as_percent_of_their_mean_size": 49.8}}}, {"quantity": "the film's gap, in eV", "methods_and_checks": ["Single points, in VASP unless another code is named, on r²SCAN+rVV10 structures that the learned potential PET-MAD searched, at 0 K with static nuclei. One-shot HSE06 is HSE06's energy and levels on r²SCAN+rVV10's orbitals, without self-consistency. The crystals' ionisation energies in HSE06, one-shot or self-consistent, against 9 from photoemission on oxides and GaN: 7% off on average (our mark is 10%), and 3 are too large in size; the changes between them are 71% off (mark 50%), and 24 of 27 go the right way. This missed our marks. A search with twice the effort, from another seed, found a lower form, by over 0.02 J/m², in 0 of 40 bare films that keep their phase. The largest gain was 0.00 J/m², or 0% of their mean surface energy. The records give the forms so found, but a film with no such start may have missed as much. One-shot gaps are wider than self-consistent ones by 10% in TiO2, 32% in CeO2, and within 5% of them in our other compounds that had both."], "members": [{"member": "2 layers", "note": "It has left its phase, as it was cut.", "r²SCAN+rVV10": 2.65, "one-shot HSE06": 3.83, "HSE06": 3.78}, {"member": "4 layers", "note": "It narrowly fails our marks itself, but is counted as keeping its phase, since it has a thicker film's faces.", "r²SCAN+rVV10": 3.18, "one-shot HSE06": 4.35, "HSE06": 4.36}, {"member": "6 layers", "r²SCAN+rVV10": 2.94, "one-shot HSE06": 4.09}, {"member": "8 layers", "r²SCAN+rVV10": 2.82, "one-shot HSE06": 3.99}, {"member": "10 layers", "r²SCAN+rVV10": 2.76, "one-shot HSE06": 3.94}], "agreement": {"margin": 0.05, "all methods": {"on_each_member's_sign": {"agree": 5, "disagree": 0}, "on_each_pair's_order": {"agree": 9, "disagree": 0, "too_close_to_tell": 1}}, "one-shot HSE06 against r²SCAN+rVV10": {"on_each_member's_sign": {"agree": 5, "disagree": 0}, "on_each_pair's_order": {"agree": 9, "disagree": 0, "too_close_to_tell": 1}, "mean_difference": 1.17, "mean_absolute_difference_as_percent_of_the_mean_size": 40.8, "mean_absolute_difference_in_changes_between_members_as_percent_of_their_mean_size": 5.6}, "HSE06 against r²SCAN+rVV10": {"on_each_member's_sign": {"agree": 2, "disagree": 0}, "on_each_pair's_order": {"agree": 1, "disagree": 0}, "mean_difference": 1.16, "mean_absolute_difference_as_percent_of_the_mean_size": 39.6, "mean_absolute_difference_in_changes_between_members_as_percent_of_their_mean_size": 9.4}}}, {"quantity": "the crystal's ionisation energy through the film's faces, as their mean, in eV", "methods_and_checks": ["Single points, in VASP unless another code is named, on r²SCAN+rVV10 structures that the learned potential PET-MAD searched, at 0 K with static nuclei. One-shot HSE06 is HSE06's energy and levels on r²SCAN+rVV10's orbitals, without self-consistency. The crystals' ionisation energies in HSE06, one-shot or self-consistent, against 9 from photoemission on oxides and GaN: 7% off on average (our mark is 10%), and 3 are too large in size; the changes between them are 71% off (mark 50%), and 24 of 27 go the right way. This missed our marks. A search with twice the effort, from another seed, found a lower form, by over 0.02 J/m², in 0 of 40 bare films that keep their phase. The largest gain was 0.00 J/m², or 0% of their mean surface energy. The records give the forms so found, but a film with no such start may have missed as much. One-shot gaps are wider than self-consistent ones by 10% in TiO2, 32% in CeO2, and within 5% of them in our other compounds that had both."], "members": [{"member": "2 layers", "note": "It has left its phase, as it was cut."}, {"member": "4 layers", "note": "It narrowly fails our marks itself, but is counted as keeping its phase, since it has a thicker film's faces.", "r²SCAN+rVV10": 8.07, "one-shot HSE06": 8.91, "HSE06": 8.9}, {"member": "6 layers", "r²SCAN+rVV10": 8.32, "one-shot HSE06": 9.17}, {"member": "8 layers", "r²SCAN+rVV10": 8.35, "one-shot HSE06": 9.19}, {"member": "10 layers", "r²SCAN+rVV10": 8.37, "one-shot HSE06": 9.21}], "agreement": {"margin": 0.05, "all methods": {"on_each_member's_sign": {"agree": 4, "disagree": 0}, "on_each_pair's_order": {"agree": 3, "disagree": 0, "too_close_to_tell": 3}}, "one-shot HSE06 against r²SCAN+rVV10": {"on_each_member's_sign": {"agree": 4, "disagree": 0}, "on_each_pair's_order": {"agree": 3, "disagree": 0, "too_close_to_tell": 3}, "mean_difference": 0.843, "mean_absolute_difference_as_percent_of_the_mean_size": 10.2, "mean_absolute_difference_in_changes_between_members_as_percent_of_their_mean_size": 3.2}}}, {"quantity": "the mean surface stress, in N/m", "methods_and_checks": ["Single points, in VASP unless another code is named, on r²SCAN+rVV10 structures that the learned potential PET-MAD searched, at 0 K with static nuclei. One-shot HSE06 is HSE06's energy and levels on r²SCAN+rVV10's orbitals, without self-consistency. It hasn't been checked against measurements. A search with twice the effort, from another seed, found a lower form, by over 0.02 J/m², in 0 of 40 bare films that keep their phase. The largest gain was 0.00 J/m², or 0% of their mean surface energy. The records give the forms so found, but a film with no such start may have missed as much."], "members": [{"member": "2 layers", "note": "It has left its phase, as it was cut."}, {"member": "4 layers", "note": "It narrowly fails our marks itself, but is counted as keeping its phase, since it has a thicker film's faces.", "r²SCAN+rVV10": -2.57}, {"member": "6 layers", "r²SCAN+rVV10": -2.34}, {"member": "8 layers", "r²SCAN+rVV10": -2.46}, {"member": "10 layers", "r²SCAN+rVV10": -2.44}]}]}